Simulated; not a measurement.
{"formula": "Ba2ZnSnS5", "space_group": "Cmc2_1", "property": "band gap", "method": {"name": "HSE06, without phonons or spin–orbit coupling, but for the values that name the coupling", "program": "dft", "known_error": "In our tests on 150 semiconductors to which it gave 1 to 4 eV, HSE06 missed the measured gap by 0.3 eV on average, and was up to about 1 eV too narrow in ionic ones."}, "notes": ["The change that spin–orbit coupling makes to the gap is from HSE06 made self-consistent with it."], "structure": {"cell": {"a": 4.01, "b": 18.021, "c": 12.552}, "sites": [["Ba", "4a", 0, 0.1121, 0], ["Ba", "4a", 0, 0.1271, 0.3843], ["Zn", "4a", 0, 0.4369, 0.2547], ["Sn", "4a", 0, 0.2123, 0.6725], ["S", "4a", 0, 0.07, 0.6557], ["S", "4a", 0, 0.2846, 0.0367], ["S", "4a", 0, 0.305, 0.3137], ["S", "4a", 0, 0.3488, 0.6899], ["S", "4a", 0, 0.5003, 0.4094]], "relaxed_in": "r²SCAN+rVV10", "starting_structure": "a calculated one from the Alexandria database"}, "values": {"band_gap_eV": 1.48, "gap_type": "direct", "valence_top_at": "Γ", "conduction_bottom_at": "Γ", "least_direct_gap_eV": 1.48, "band_gap_with_spin_orbit_eV": 1.47, "least_direct_gap_with_spin_orbit_eV": 1.47}, "ground_state": {"method": "r²SCAN+rVV10", "program": "dft", "energy_above_hull_meV_per_atom": 49, "band_gap_eV": 0.9, "band_gap_with_spin_orbit_eV": 0.9, "magnetic_order": "none"}, "run_times": {"this_property": ["HSE06 single point with band energies (18 atoms, 60 k-points, bands at 2 k-points): 44 s on 32 vCPUs (AMD EPYC).", "HSE06 single point (18 atoms, 10 k-points): 15 s on 16 vCPUs (AMD EPYC).", "HSE06+SOC single point (18 atoms, 10 k-points): 94 s on 16 vCPUs (AMD EPYC).", "Together these used 53 vCPU-minutes."]}}